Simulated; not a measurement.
{"formula": "La3PdGa3Ge2", "space_group": "P-62m", "property": "optical response and colour of a metal", "method": {"name": "r²SCAN", "program": "dft", "known_error": "In our tests on 21 metals, its reflectance near 633 nm missed the measured one by 4 percentage points in the median, but by 19 to 28 in copper, TiN and AuAl₂, and in an earlier test by 38 in VN."}, "notes": ["The spectrum is that of independent particles, without local fields or spin–orbit coupling. The free electrons' damping isn't calculated, but taken as 0.1 eV. The transitions between bands are smeared by 0.1 eV, and their lifetimes, which would smooth peaks and dips, are left out.", "A reflectance is a flat surface's at normal incidence, and the colour is that of its mirror reflection in daylight. They and ε are means over polarisations. The film is free-standing and has that mean ε, and the sunlight is AM1.5G. The sphere is far smaller than the wavelength, and a value for a range is a mean over photon energy.", "r²SCAN misplaces the f levels of La, so the transitions from or to them are unreliable.", "The lowest plasmon is taken as the first energy at which ε₁ rises through zero with an ε₂ under 2, or under 5 if that zero is sharp. The strongest peak of energy loss can lie far higher. Over 8 eV ε₁ often grazes zero, so the plasmon can be many eV wide, and another zero could have counted. Its energy hasn't been tested against measurement."], "values": {"unscreened_plasma_energy_of_free_electrons_eV": 2.95, "least_unscreened_plasma_energy_over_polarisations_eV": 2.81, "polarisation_of_plasmon_and_onset": "along c", "lowest_plasmon_eV": 13.72, "interband_onset_eV": null, "reflectance_percent": {"450 nm": 53, "550 nm": 57, "633 nm": 56, "650 nm": 56}, "permittivity_at_633_nm": {"ε1": 3.9, "ε2": 29}, "interband_ε2": {"0.5 eV": 24, "0.75 eV": 22, "1 eV": 30, "1.25 eV": 28, "1.5 eV": 30, "2 eV": 28, "3 eV": 16, "5 eV": 7.9}, "colour_CIELAB": {"L*": 80, "a*": 0, "b*": 3, "C*": 3}, "sunlight_absorbed_by_an_opaque_piece_percent": 44, "daylight_through_a_10_nm_film_percent": 18, "width_of_hyperbolic_range_eV": 0.0, "absorption_of_a_small_sphere_in_water_um2_per_um3": {"400 to 700 nm": 13, "700 to 1350 nm": 3.9}, "mean_interband_ε2_from_800_to_2500_nm": 27}, "structure": {"cell": {"a": 7.329, "c": 4.409}, "sites": [["La", "3f", 0.4087, 0, 0], ["Pd", "1a", 0, 0, 0], ["Ga", "3g", 0.7763, 0, 0.5], ["Ge", "2d", "1/3", "2/3", 0.5]], "relaxed_in": "r²SCAN", "starting_structure": "a calculated one from the Alexandria database"}, "ground_state": {"method": "r²SCAN", "program": "dft", "energy_above_hull_meV_per_atom": 91, "magnetic_order": "none"}, "notes_on_the_results": {"notes": ["The free electrons' plasma energy is 2.95 eV (2.8 across c and 3.2 along c). The plasmon is given for light polarised along c, where the crystal conducts best. That polarisation's ε₁ first rises through zero at 0.63 eV, but with an ε₂ of 15 that is too damped to count as a plasmon. The lowest zero that is sharp, or has little loss, is the plasmon at 13.72 eV.", "Up to 8 eV, the mean ε₂ of the transitions between bands has a local peak of 32 at 1.6 eV. For light polarised along c, the ε₂ of the transitions between bands is already over 1 at 0.3 eV, the lowest energy that is looked at, so no onset is given. A clear window, in which it stays under 1 just above the plasmon, is looked for only where the plasmon lies under 5 eV.", "At 633 nm, by axis, ε is 3.9 + 34i across c and 3.9 + 18i along c. Depending on the polarisation, it reflects 60% across c and 49% along c, a contrast of 11 points.", "The absorption of a small sphere of it in water has no strong, clear peak between 0.5 and 5 eV, but rises to 63 μm² per μm³ by 5 eV. The sphere's plasmon needs ε₁ near −3.5 and a small ε₂.", "From 2.08 eV to 3.89 eV, ε₁ is negative for one polarisation and positive for another, and that is the widest of several such stretches. But to count as hyperbolic it has to be larger in size than ε₂ in both, and no such range is 0.05 eV wide. Within that stretch it comes nearest at 2.81 eV, where ε is −4.2 + 21i across c and 3.0 + 14i along c."]}, "run_times": {"this_property": ["r²SCAN single point with independent-particle optics (9 atoms, 360 k-points, 160 bands, k·p interpolation between the k-points): 2.0 min on 4 vCPUs (AMD EPYC)."]}}